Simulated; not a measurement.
{"formula": "K5PdAuO2", "space_group": "P4/mmm", "property": "refractive index and optical absorption", "method": {"name": "r²SCAN+rVV10 by independent particles, moved to HSE06's gap, without excitons, local fields, phonons or spin–orbit coupling", "program": "dft", "known_error": "In our tests on 54 crystals with direct gaps over 1.2 eV, it missed the refractive index measured below the gap by 3% on average, while Abbe numbers were about a quarter too high, and absorption near the edge was often only half the measured."}, "notes": ["The onsets share the error of HSE06's gap. We have no test on such crystals, and in our tests on nine compounds of Pd, Pt or Ir without moments, none an oxide, fluoride or chloride, HSE06 missed the measured gap by 0.3 eV on average, either way.", "The remaining notes are on the crystal's structure and ground state.", "The ground state's two gaps alone don't show whether spin–orbit coupling has inverted the bands."], "caution": "Some of these results are doubtful; see the notes after them.", "values": {"refractive_index_at_long_wavelengths": 2.2, "electronic_permittivity": 4.85, "refractive_index_at_589_nm": 2.17, "refractive_index_at_589_nm_by_polarisation": {"across c": 2.2, "along c": 2.11}, "birefringence_at_long_wavelengths": 0.004, "birefringence_at_589_nm": 0.085, "abbe_number": null, "onset_of_direct_absorption_at_1_per_μm_eV": 1.1, "onset_above_band_gap_eV": 0.07, "onset_of_direct_absorption_at_10_per_μm_eV": 1.5, "direct_absorption_at_589_nm_per_μm": 4.4, "efficiency_of_an_ideal_solar_cell_0.5_μm_thick_by_direct_absorption_percent": 29.7}, "structure": {"cell": {"a": 5.229, "c": 9.108}, "sites": [["K", "1a", 0, 0, 0], ["K", "4i", 0, 0.5, 0.2873], ["Pd", "1b", 0, 0, 0.5], ["Au", "1c", 0.5, 0.5, 0], ["O", "2g", 0, 0, 0.275]], "relaxed_in": "r²SCAN+rVV10", "starting_structure": "a calculated one from the Alexandria database"}, "ground_state": {"method": "r²SCAN+rVV10", "program": "dft", "energy_above_hull_meV_per_atom": 95, "magnetic_order": "none"}, "notes_on_the_results": {"notes": ["Every transition is moved up by 0.84 eV, which makes the least direct gap 1.09 eV, as in HSE06. The band gap in HSE06 is 1.03 eV, and without phonons nothing is absorbed between the two.", "The transition across r²SCAN+rVV10's least direct gap, at X, is forbidden or nearly so: its Kane energy 2|p|²/m is under 0.01 eV. The first transition at that point whose mean Kane energy is 1 eV or more lies 1.78 eV higher.", "The polarisations' onsets lie close together: their spread, from where one reaches 1 per μm to where all do, is 0.05 eV.", "Up to 8 eV, the mean ε₂, smoothed by 0.1 eV, has peaks of 2.5 at 1.5 eV, 5.6 at 2.8 eV, 2.3 at 3.7 eV and 4.7 at 5.3 eV.", "Light of 589 nm lies above the direct gap, so the index there is the real part of a complex one, which we haven't tested and which can change fast with the wavelength. The mean index rises by 0.6792 from 656 to 486 nm, for an Abbe number of 1.7, which doesn't count, since the crystal absorbs at or near those wavelengths.", "Sunlight (AM1.5G) offers 46.7 mA/cm² above the band gap of 1.03 eV, of which a film 500 nm thick on a mirror, with no reflection at its front, absorbs 43.8 by direct transitions. With only the radiative loss of a perfect absorber with that gap, a film's efficiency would be 29.7%. That is as uncertain as the absorption near the edge.", "The shift exceeds the gap that it corrects, so the strength of the absorption near the edge is uncertain. If p, d or f levels of Au form a band edge, spin–orbit coupling mixes them, which can brighten a weak or forbidden transition, though not one that parity forbids.", "Spin–orbit coupling, which is left out, narrows the least direct gap by 0.09 eV, and may move the onsets by as much.", "The remaining notes are on the crystal's structure and ground state.", "In r²SCAN+rVV10, a gap as narrow as this crystal's is often half the real one, or less."]}, "run_times": {"this_property": ["HSE06 single point with band energies (9 atoms, 75 k-points, bands at 7 k-points): 28 s on 16 vCPUs (Intel Xeon).", "r²SCAN+rVV10 single point with independent-particle optics (9 atoms, 128 k-points, 97 bands, k·p interpolation between the k-points): 43 s on 4 vCPUs (Intel Xeon).", "r²SCAN+rVV10 single point with independent-particle optics (9 atoms, 128 k-points, 1 k-point for the optics, 18 empty bands): 26 s on 4 vCPUs (Intel Xeon).", "Together these used 12 vCPU-minutes."]}}